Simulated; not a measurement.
{"formula": "HfRh3", "space_group": "Pm-3m", "property": "relaxed structure and ground state", "method": {"name": "r²SCAN+rVV10", "program": "dft", "spin_orbit_shift_from": {"band gap": "r²SCAN+rVV10+SOC", "formation energy": "r²SCAN+rVV10+SOC"}, "in_general": "The crystal is relaxed with density functional theory in a plane-wave PAW code, using r²SCAN+rVV10, with spin. That is r²SCAN, a meta-GGA functional, with the nonlocal rVV10 term for dispersion forces. DFT starts from a learned potential's guess (PET-MAD or PET-OMat) where that lies near the starting structure, and from the starting structure too where the guess goes far. A few collinear magnetic orders are tried wherever a moment survives, and the relaxation keeps the starting symmetry unless such an order lowers it. All this is at 0 K, for perfectly ordered crystals, without zero-point energy, spin–orbit coupling or a Hubbard U.", "caveats": ["In tests, the formation energies of hafnium's oxides and nitrides differed by up to 0.07 eV per atom between programs that used the same functional."]}, "values": {"volume_Å3_per_atom": 14.86, "density_g_per_cm3": 13.61, "formation_energy_eV_per_atom": -0.783, "cohesive_energy_eV_per_atom": 6.82, "band_gap_eV": 0.0, "formation_energy_with_spin_orbit_eV_per_atom": -0.783, "band_gap_with_spin_orbit_eV": 0.0, "magnetic_order": "none"}, "structure": {"cell": {"a": 3.902}, "sites": [["Hf", "1a", 0, 0, 0], ["Rh", "3c", 0, 0.5, 0.5]], "relaxed_in": "r²SCAN+rVV10", "starting_structure": "a measured one from the Crystallography Open Database", "before_relaxation": {"space_group": "Pm-3m", "cell": {"a": 3.911}, "sites": [["Hf", "1a", 0, 0, 0], ["Rh", "3c", 0, 0.5, 0.5]]}}, "measured": ["Measured at an unlisted temperature: a = 3.911 Å (Transactions of the American Institute of Mining, Metallurgical and Petroleum Engineers 215, 976, 1959; COD 1537856). The relaxed volume is 0.7% smaller."], "notes_on_the_results": {"notes": ["Relaxed HfRh₃: space group Pm-3m, 4 atoms in the primitive cell, 14.86 Å³ per atom, 13.61 g/cm³", "Neighbours: Hf has 12 Rh at 2.76 Å [cuboctahedron]. Rh has 4 Hf at 2.76 Å and 8 Rh at 2.76 Å [cuboctahedron]. The shortest Hf–Hf distance is 3.90 Å.", "Formation energy: −0.783 eV per atom, from hcp Hf (space group P6_3/mmc) and fcc Rh (space group Fm-3m).", "Magnetism: no moments. No lower state came from starting with parallel or opposed spins.", "Band gap (r²SCAN+rVV10): none, so it is a metal. The density of states at the Fermi level, averaged over about 0.1 eV, is 0.79 per eV per atom.", "In r²SCAN+rVV10 it is a metal with spin–orbit coupling and without it. The coupling raises the density of states at the Fermi level by 0.01 per eV per atom, to 0.80.", "In r²SCAN+rVV10 the coupling hardly changes the formation energy."]}, "run_times": {"this_calculation": ["r²SCAN+rVV10 single point, 11 runs: from 2 s (4 atoms, 9×9×9 k-mesh, light settings) to 35 s (8 atoms, 432 k-points, spin-polarised, light settings) on 4 vCPUs, summing to 2.7 min.", "r²SCAN+rVV10 relaxation (4 atoms, 686 k-points, 5 steps): 11 s on 4 vCPUs (AMD EPYC).", "r²SCAN+rVV10 relaxation (4 atoms, 3,456 k-points, 4 steps): 17 s on 16 vCPUs (Intel Xeon).", "r²SCAN+rVV10 single point with band energies (4 atoms, 686 k-points, bands at 140 k-points): 8 s on 4 vCPUs (Intel Xeon).", "r²SCAN+rVV10 single point with density of states (4 atoms, 2,916 k-points): 9 s on 4 vCPUs (Intel Xeon).", "r²SCAN+rVV10+SOC single point with density of states (4 atoms, 2,916 k-points): 18 s on 16 vCPUs (AMD EPYC).", "Together these used 22 vCPU-minutes."]}}